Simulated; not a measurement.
{"formula": "Eu(NO3)3", "space_group": "P2_1/c", "property": "magnetic ordering temperature, exchange couplings and magnons", "method": {"name": "r²SCAN+U (U = 5.4 eV on Eu) linear response, with a classical Monte Carlo", "program": "The DFT code and UppASD 6.0.2", "known_error": "Our tests had too few crystals with such spins to give its error."}, "notes": ["These values belong to the calculated collinear order, which may well not be the real one, and another order would have others.", "The spins are turned slightly, with all the electrons free to relax, and the energy is mapped on E = −Σ J e·e over pairs of unit vectors, so a positive J favours parallel spins.", "The response is on a k-mesh of 45 points, with 532 empty bands and a smearing of 0.05 eV.", "The Curie–Weiss temperature is much rougher than an ordering temperature, and can have the wrong sign where couplings compete.", "With the same couplings, quantum spins S would have mean-field and Curie–Weiss temperatures (S + 1)/S times as large as these classical ones.", "The model leaves out the spins' dipolar energy, which matters where they order at a few kelvin.", "With a U the couplings and magnons may still be too strong. Classical spins order too low, which can hide that in the temperature.", "The remaining notes are on the crystal's structure and ground state.", "r²SCAN puts Eu's filled 4f levels too high, which narrows the gap of a compound of divalent Eu or closes it, and its volume can be 5% too small. It also binds trivalent Eu too weakly, by about 0.6 eV for each Eu atom beyond its usual error, in our test against measurement.", "Beside the open 4f shell of trivalent Ce, Eu or Yb, the gap in r²SCAN+rVV10 usually opens at the 4f levels, and was 4 to 8 times too narrow in our tests on five oxides.", "r²SCAN+rVV10 can choose the wrong magnetic order, or give one to a crystal that really has none."], "caution": "Some of these results are doubtful; see the notes after them.", "structure": {"cell": {"a": 10.928, "b": 6.226, "c": 9.785, "beta": 93.58}, "sites": [["Eu", "4e", 0.2403, 0.179, 0.2119], ["N", "4e", 0.0054, 0.1171, 0.6668], ["N", "4e", 0.2915, 0.7267, 0.1933], ["N", "4e", 0.3835, 0.2121, 0.9687], ["O", "4e", 0.0438, 0.2463, 0.581], ["O", "4e", 0.0767, 0.0712, 0.7694], ["O", "4e", 0.098, 0.5385, 0.8485], ["O", "4e", 0.2207, 0.6841, 0.6044], ["O", "4e", 0.2652, 0.2244, 0.9589], ["O", "4e", 0.3179, 0.5332, 0.1837], ["O", "4e", 0.3368, 0.6636, 0.7908], ["O", "4e", 0.4328, 0.1536, 0.0794], ["O", "4e", 0.439, 0.2392, 0.3676]], "relaxed_in": "r²SCAN+rVV10", "starting_structure": "a calculated one from the Materials Project"}, "values": {"curie_temperature_K": null}, "ground_state": {"method": "r²SCAN+rVV10", "program": "dft", "energy_above_hull_meV_per_atom": 0, "magnetic_order": "ferromagnetic", "kind_of_order_is_decided_in_this_method": false}, "notes_on_the_results": {"notes": ["None of the figures below is given as a value, since its Eu has the moment of the trivalent ion, whose real orbital moment cancels its spin, so that the real crystal may lack the model's spins on Eu.", "In this calculation it is an insulator. Its spins are Eu 6.00 μB, with what they induce around them.", "The chief couplings in meV, each with the first atom's number of such neighbours: Eu–Eu −0.02 (2 at 4.97 Å), −0.04 (2 at 6.19 Å).", "All of one atom's couplings add up to: Eu −0.09 meV. The model fades them out between 7 and 14 Å, and each sum is of the faded ones, though the chief couplings are given whole.", "Cooled in UppASD, the model ends in another collinear order, 0.10 meV per spin below this order. In that state the Eu–Eu pairs at 4.97 Å that are parallel in this order have a mean cosine of −1.00, and the Eu–Eu pairs at 6.19 Å that are parallel in this order have a mean cosine of −1.00.", "In a classical Monte Carlo (UppASD) the cooled state orders at 0.24 K, against 0.47 K in mean field. That state isn't the collinear order that was calculated. Couplings from small turns may not hold so far from the calculated order, so they suggest only that turning some spins would lower it. In one direction its order has next to no stiffness, since its layers or chains are hardly coupled or since couplings cancel, and a lone layer or chain of such spins never quite orders. So the Monte Carlo's figure is only an estimate: the temperature at which the order spreads across the finite sample that was simulated, or across one of its layers. Whether and where the real crystal orders would depend on its anisotropy and on quantum fluctuations, which are left out. The Curie–Weiss temperature is −0.34 K for these classical spins.", "In our tests this response put near neighbours' couplings up to about 4 meV too far in favour of the order that it started from. With couplings as weak as these, that can decide whether the order is stable, and raise its temperature and its magnons' energies and speeds.", "The remaining notes are on the crystal's structure and ground state.", "Its Eu has a moment of about 6 μB, which marks it as trivalent, or nearly so. The real trivalent ion has no moment in its ground state, since its orbital moment, which is left out here, cancels its spin. r²SCAN+rVV10 also puts its one empty majority-spin 4f level at or just above the Fermi level, which closes any real gap or makes it far too narrow.", "The magnetic order is undecided, since the lowest states are too close to rank with confidence."]}, "run_times": {"this_property": ["r²SCAN+U single point (52 atoms, 24 k-points, spin-polarised, light settings): 29 s on 16 vCPUs (AMD EPYC).", "r²SCAN+U single point with exchange couplings (52 atoms, 45 k-points, spin-polarised): 16 min on 32 vCPUs (AMD EPYC).", "UppASD, classical Heisenberg Monte Carlo temperature scan with the model's ground state (4 spins and 136 couplings per cell, supercells of some thousands of spins): 26 s on 16 vCPUs (Intel Xeon).", "Together these used 8.9 vCPU-hours."]}}